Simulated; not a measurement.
{"formula": "C5H5CuIN3O2", "space_group": "P2_1/c", "property": "orbital make-up of the electronic states", "method": {"name": "r²SCAN+rVV10, with Löwdin's projections of the states", "program": "our DFT code", "known_error": "In our tests on 61 crystals, our DFT code and VASP agreed within 0.05 eV on a centre and 1 point on a share nine times in ten, but another choice of orbitals often changes a share by 10 to 60% of itself, and typically moves a centre by 0.1 eV, or by 0.3 for an early metal's d and 0.7 for a metal's p."}, "notes": ["Our DFT code projects the states on free atoms' orbitals, made orthogonal by Löwdin's method, and our own script averages over energy, so counts and shares are approximate.", "A shell's centre is the mean energy of the middle 80% of its filled states, over all its element's atoms, and its marks are the means around their 10% and 90% points. Its count includes its share of the bonds, so a formally empty shell has one too.", "Energies are from the valence-band top, and states are counted down to −12 eV. A shell may have gaps between its marks, so its centre is a mean and needn't be a level. Weight in a distant band can pull a mark far out, and the centre too.", "The shares of the highest filled and the lowest empty state are means over any states that are degenerate with them. Those within 0.3 eV can differ, since a flatter band nearby can outweigh that state.", "The rest of the states lies in shells that aren't named, such as most elements' outer s, or in no orbital, as between the atoms. Most metals' empty p shells aren't projected on, so their neighbours' counts and shares take in part of that weight.", "These states are calculated without spin–orbit coupling, which would split I 5p.", "The remaining notes are on the crystal's structure and ground state.", "r²SCAN+rVV10 puts Cu's and Ag's filled d levels too high, so such a compound's gap is typically 0.6 to 1.1 eV too narrow, and can close."], "caution": "Some of these results are doubtful; see the notes after them.", "structure": {"cell": {"a": 4.109, "b": 14.023, "c": 13.879, "beta": 104.32}, "sites": [["Cu", "4e", 0.2102, 0.0492, 0.4542], ["C", "4e", 0.0349, 0.1511, 0.8693], ["C", "4e", 0.0579, 0.7246, 0.9883], ["C", "4e", 0.1117, 0.6172, 0.5594], ["C", "4e", 0.1386, 0.2477, 0.8721], ["C", "4e", 0.1583, 0.6813, 0.4865], ["O", "4e", 0.3681, 0.5655, 0.4026], ["O", "4e", 0.375, 0.7121, 0.3527], ["N", "4e", 0.0916, 0.191, 0.4438], ["N", "4e", 0.2904, 0.219, 0.3049], ["N", "4e", 0.3095, 0.651, 0.4094], ["H", "4e", 0.0776, 0.105, 0.8111], ["H", "4e", 0.0974, 0.675, 0.9324], ["H", "4e", 0.196, 0.5441, 0.5597], ["H", "4e", 0.3319, 0.2392, 0.7502], ["H", "4e", 0.3663, 0.1501, 0.3065], ["I", "4e", 0.3895, 0.0227, 0.6472]], "relaxed_in": "r²SCAN+rVV10", "starting_structure": "a measured one from the Crystallography Open Database"}, "values": {"filled_shells": {"Cu 3d": {"electrons_per_atom": 9.8, "centre_eV": -1.37, "lower_mark_eV": -3.2, "upper_mark_eV": -0.5}, "C 2p": {"electrons_per_atom": 2.5, "centre_eV": -6.6, "lower_mark_eV": -10.5, "upper_mark_eV": -2.9}, "O 2p": {"electrons_per_atom": 4.4, "centre_eV": -4.99, "lower_mark_eV": -9.8, "upper_mark_eV": -2.8}, "N 2p": {"electrons_per_atom": 3.0, "centre_eV": -7.18, "lower_mark_eV": -10.3, "upper_mark_eV": -2.6}, "H 1s": {"electrons_per_atom": 0.5, "centre_eV": -7.94, "lower_mark_eV": -10.5, "upper_mark_eV": -5.2}, "I 5p": {"electrons_per_atom": 5.4, "centre_eV": -3.05, "lower_mark_eV": -4.6, "upper_mark_eV": -0.6}}, "shares_within_0.3_eV_of_the_valence_band_top_percent": {"Cu 3d": 57, "I 5p": 38, "N 2p": 2, "C 2p": 1, "the rest": 2}, "shares_within_0.3_eV_of_the_conduction_band_bottom_percent": {"O 2p": 40, "N 2p": 33, "C 2p": 24, "the rest": 3}, "shares_of_the_highest_filled_state_percent": {"Cu 3d": 50, "I 5p": 49, "the rest": 1}, "shares_of_the_lowest_empty_state_percent": {"O 2p": 38, "N 2p": 31, "C 2p": 26, "H 1s": 1, "the rest": 4}}, "ground_state": {"method": "r²SCAN+rVV10", "program": "our DFT code", "energy_above_hull_meV_per_atom": 338, "magnetic_order": "none"}, "notes_on_the_results": {"notes": ["What a shell has below the lowest energy that is counted, as in the 2s bands of N, O and F, is left out, so its count can be short. That limit may run through a band here, so the marks and centres of C 2p, N 2p and H 1s may depend on it.", "The remaining notes are on the crystal's structure and ground state.", "Its volume ends 6% smaller than in the measured structure from which it began. The calculation leaves out thermal and zero-point expansion."]}, "run_times": {"this_property": ["Our DFT code, r²SCAN+rVV10 single point with density of states (68 atoms, 63 k-points, 280-point k-mesh for the density of states): 6.6 min on 16 vCPUs (Intel Xeon)."]}}